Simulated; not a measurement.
{"formula": "Pb4RhSb3O13", "space_group": "R3m", "property": "spin–orbit splittings at the band edges", "method": {"name": "r²SCAN with spin–orbit coupling", "program": "dft", "known_error": "In our tests on 11 semiconductors with no atom heavier than tellurium, r²SCAN's split-off energies were typically 5% under the measured ones (in Carrier and Wei, arXiv:cond-mat/0403409), while its gaps are usually too narrow, and its spin splittings have had only one test against measurement (Sakano et al., arXiv:1205.3005)."}, "notes": ["The bands, and so the gap, were made self-consistent with spin–orbit coupling, with no atom moved.", "The remaining notes are on the crystal's structure and ground state.", "The ground state's two gaps alone don't show whether spin–orbit coupling has inverted the bands.", "With spin–orbit coupling a gap in r²SCAN is usually too narrow, unless the bands are inverted, so it needn't be nearer the real one than the gap without."], "caution": "Some of these results are doubtful; see the notes after them.", "structure": {"cell": {"a": 7.477, "c": 18.004}, "sites": [["Pb", "3a", 0, 0, 0], ["Pb", "9b", 0.1645, 0.8355, 0.8365], ["Rh", "3a", 0, 0, 0.5015], ["Sb", "9b", 0.1662, 0.8338, 0.3354], ["O", "3a", 0, 0, 0.1257], ["O", "9b", 0.1312, 0.8688, 0.691], ["O", "9b", 0.1342, 0.8658, 0.4418], ["O", "9b", 0.1964, 0.8036, 0.2281], ["O", "9b", 0.2033, 0.7967, 0.9807]], "relaxed_in": "r²SCAN", "starting_structure": "a calculated one from the Materials Project"}, "values": {"r²SCAN_gap_without_the_coupling_eV": 0.39, "r²SCAN_gap_with_the_coupling_eV": 0.24, "valence_top_at": "Γ", "conduction_bottom_at": "Γ", "valence_spin_splitting_meV": 0, "valence_spin_splitting_coefficient_α_eV_Å": "under 0.05", "conduction_spin_splitting_meV": 0, "conduction_spin_splitting_coefficient_α_eV_Å": 0.05}, "ground_state": {"method": "r²SCAN", "program": "dft", "energy_above_hull_meV_per_atom": 0, "magnetic_order": "none"}, "notes_on_the_results": {"notes": ["In so narrow a gap the coupling may have inverted the bands, which this calculation doesn't check.", "r²SCAN's gap with the coupling, 0.24 eV, is well under HSE06's with spin–orbit coupling, 1.20, which can make the spin splittings many times too large.", "Without the coupling, neither edge is a threefold level that lies clear of the other bands, so no split-off energy is given.", "Spins at the valence edge: the band's two branches lie within 1 meV of each other. Near Γ they have no splitting that is linear in k, or one with a coefficient under 0.05 eV Å. The fit gives about 0.007, which is too small to be resolved here.", "Spins at the conduction edge: the band's two branches lie within 1 meV of each other. Near Γ they part by 2αk, with a linear coefficient α of 0.05 eV Å across [0 0 1] and next to nothing along it. The spins circle round the point at right angles to k, in Rashba's pattern. Their component along any one axis makes up at most 50% of their squared length, with each direction of k weighted by its splitting squared. Rashba's pattern makes up 100% of the spins' squared length, with the same weights.", "The remaining notes are on the crystal's structure and ground state.", "In r²SCAN, a gap as narrow as this crystal's is often half the real one, or less."]}, "run_times": {"this_property": ["r²SCAN+SOC single point with band energies (21 atoms, 4×4×4 k-mesh, with a search for the band edges over many further k-points): 1.9 min on 16 vCPUs (Intel Xeon)."]}}